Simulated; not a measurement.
{"material": "amorphous SiO₂/largely crystalline HfO₂ with an oxide layer of 75% P and 25% Sr", "family": "dipole layers between amorphous silica and largely crystalline hafnia", "design": {"dopant": "Sr", "codopant": "P", "share": 75}, "added_cations_1e14_per_cm2": {"P": 5.44, "Sr": 1.81}, "method": "Learned potentials made this structure. NEP89 quenched the two films, and PET-MAD relaxed them, and then, with every mass set to 25 u, melted the middle of the stack at 5000 K, held it at 3200 K for 4.5 ps, cooled it to 1400 K in 9 ps and then to 100 K, and relaxed it. r²SCAN at 500 eV (PAW, Γ point, dipole correction) then relaxed it for up to 12 steps, towards 0.12 eV/Å. Atoms tagged 0 stayed where the potentials put them, and those tagged 2 moved as one body. The undoped stacks' and crystalline oxides' values were calculated beforehand in the DFT code, with the same PAW files. A threshold shift is the vacuum step of a blank, which is the same stack with a layer of HfO₂, less this stack's. In trials with P alone, no chain of bonds joined the silica to the hafnia in 3 of 16 cells. The shift of such a cell is that of two separate faces with the oxide between them, and not of a bonded gate stack.", "check_against_measurements": "This method missed its check: for six elements, differences between mean shifts were 0.32 V off, where 0.25 was allowed and predicting no change gives 0.44. That supports a large change's direction, and not its size. The other quantities are unchecked. No measured shift was compared for P. Measured with Sr alone, in other stacks: the most negative of five caps of unknown dose (Kirsch et al., Applied Physics Letters, 2008), whose shifts were 0.25 to 0.6 V in size (Sivasubramani et al., VLSI Symposium 2007).", "limits": "There is no silicon channel, gate metal or fixed charge, and the layer was put at the interface by hand. The potentials have no explicit long-range electrostatics. PET-MAD's energies favour large dipoles more than r²SCAN's do, so it probably exaggerates differences between layers. The slab's free faces can set its gap. The melt's height is fixed by an assumed volume for each oxide, which the added thickness mostly repeats.", "note": "This is one small glass. Its step scatters from glass to glass by 0.6 to 1.2 V, depending on the layer, so only the mean of many is a prediction. A state's shares are as the DFT code divides it among the atoms, and another division would give other shares.", "zero_of_the_shifts": "The blank only adds HfO₂ to HfO₂, which should shift nothing, yet its vacuum step lies 0.26 ± 0.05 V from that of the stack with no layer, for an unknown cause. So the zero of these shifts is unsure by about that much, and those from the blank were mostly more negative than the measured ones.", "threshold_shift_of_all_cells_V": {"mean": -0.526, "standard_error": 0.096, "cells": 126, "mean_from_the_stack_with_no_layer": -0.262}, "r2SCAN": {"vacuum_step_hafnia_less_silica_eV": 1.151, "slab_gap_eV": 3.17, "highest_filled_state_shares": {"Si": 0.0, "O": 0.95, "Hf": 0.05, "Sr": 0.0, "P": 0.0}, "lowest_empty_state_shares": {"Si": 0.26, "O": 0.73, "Hf": 0.0, "Sr": 0.0, "P": 0.01}, "threshold_shift_V": -2.631, "largest_force_left_eV_per_angstrom": 0.3, "dopants": {"P": {"effective_coordination_number": 3.86, "oxygen_bond_angstrom": 1.532, "share_of_its_oxygens_on_Si": 0.32, "share_of_its_oxygens_on_Hf": 0.41}, "Sr": {"effective_coordination_number": 4.49, "oxygen_bond_angstrom": 2.478, "share_of_its_oxygens_on_Si": 0.0, "share_of_its_oxygens_on_Hf": 0.75}}, "Si_O_Si_bridges": 44, "oxygens_on_one_Si": 8, "O_O_bonds": 0}, "structure_from_the_learned_potentials": {"cell_angstrom": [10.5, 10.5, 30.0], "elements": "Si O Si O O O O O O Si O O Si O O O Si O O O Si O O O Si O O O O O Si O Si Si Si Si Si Si O O O O O Si Si O O O Si O O Si O Si Si O O Si O Si O O O O Si O O O O O Si O O Hf O O O O O O O O Hf Hf O Hf O O Hf O O O O O O O O O Hf Hf Hf Hf Hf Hf Hf O Hf O O O O O Hf Hf Hf Hf O O O Hf O O O Hf O O O Hf O O O O O Hf Hf O O O O Hf O Hf O O Sr O O O P O P O O P P O Sr O O O O O P P O O O O O", "tags": "0010100110000100011111110000010100001110001101101101011001100100011011102112212211121121212121122212121112211112112122112222112222121221121212211111111111111111111111111", "positions_angstrom": [[4.132, 8.754, 5.94], [2.688, 8.373, 5.238], [9.948, 9.585, 11.618], [7.721, 10.191, 6.301], [8.864, 8.496, 12.217], [3.812, 10.216, 6.548], [1.936, 1.716, 6.058], [4.294, 2.694, 10.274], [4.97, 8.567, 11.981], [5.612, 3.394, 6.652], [0.353, 2.418, 8.148], [10.269, 0.332, 6.654], [8.254, 7.881, 8.475], [9.14, 2.73, 10.331], [8.756, 3.938, 7.91], [3.432, 5.638, 8.358], [9.342, 2.672, 8.741], [2.058, 1.335, 10.826], [3.068, 7.064, 12.747], [6.745, 1.688, 10.188], [4.163, 7.248, 11.532], [6.492, 4.116, 10.855], [7.891, 1.741, 12.552], [1.426, 6.235, 9.977], [0.407, 1.832, 6.61], [3.043, 1.366, 8.327], [9.001, 9.326, 8.458], [4.945, 4.82, 6.228], [0.233, 7.231, 5.559], [0.449, 8.54, 10.812], [9.237, 6.753, 5.998], [3.521, 7.604, 10.085], [8.638, 3.799, 6.283], [2.546, 6.866, 8.983], [3.883, 5.871, 6.803], [1.753, 7.31, 6.085], [0.463, 6.911, 11.052], [6.805, 3.472, 14.913], [4.319, 0.123, 10.446], [9.83, 2.774, 5.782], [2.514, 5.866, 5.908], [5.71, 3.415, 8.256], [1.88, 2.134, 13.389], [1.863, 0.844, 12.363], [7.04, 8.724, 6.082], [6.36, 4.351, 13.591], [0.496, 10.461, 12.539], [8.46, 1.379, 8.263], [5.831, 3.014, 9.843], [9.013, 0.158, 10.839], [4.424, 7.41, 6.828], [8.297, 7.201, 11.38], [5.634, 8.903, 5.278], [6.295, 5.092, 12.142], [8.191, 1.56, 10.944], [9.16, 6.843, 7.621], [8.917, 5.226, 5.57], [3.406, 1.383, 9.904], [7.657, 7.61, 9.953], [3.354, 1.25, 6.759], [6.888, 8.104, 7.603], [9.521, 6.268, 10.879], [7.098, 3.296, 5.986], [4.581, 2.198, 6.248], [8.854, 0.055, 7.414], [3.199, 10.472, 12.795], [6.369, 1.926, 14.483], [1.863, 7.658, 7.705], [7.351, 6.306, 12.29], [4.929, 5.858, 11.702], [4.584, 10.135, 11.968], [8.114, 7.74, 5.335], [9.08, 1.606, 24.708], [8.921, 0.063, 20.54], [7.779, 5.19, 21.111], [6.271, 1.603, 24.758], [9.081, 5.108, 24.705], [10.094, 10.433, 18.944], [1.341, 3.354, 22.946], [3.836, 8.604, 24.709], [4.224, 8.793, 19.247], [10.293, 4.959, 20.899], [2.058, 7.004, 16.928], [10.375, 10.352, 24.335], [10.146, 3.656, 18.706], [3.62, 3.437, 20.54], [3.831, 1.61, 24.704], [3.947, 7.77, 16.634], [7.709, 1.605, 23.235], [2.931, 1.628, 21.166], [3.872, 6.853, 22.749], [2.839, 6.388, 18.799], [9.087, 8.606, 24.708], [4.987, 4.917, 20.763], [1.96, 6.489, 14.88], [3.828, 5.108, 24.709], [6.27, 5.104, 24.759], [3.866, 3.361, 22.749], [6.486, 5.021, 19.462], [5.125, 6.854, 24.335], [5.456, 7.98, 17.86], [2.46, 5.106, 23.233], [8.998, 3.362, 20.572], [9.257, 6.78, 20.646], [3.841, 6.89, 20.486], [6.591, 3.355, 22.945], [10.378, 6.855, 24.33], [0.109, 1.88, 16.932], [0.72, 3.745, 14.922], [7.836, 1.634, 21.164], [10.31, 1.762, 20.625], [9.117, 3.353, 22.751], [1.11, 5.146, 19.358], [0.768, 1.664, 18.852], [7.708, 5.105, 23.234], [3.445, 10.272, 20.41], [9.12, 10.353, 22.751], [1.022, 5.105, 24.756], [8.359, 8.626, 21.005], [10.036, 3.839, 16.619], [1.021, 1.604, 24.762], [6.278, 8.606, 24.76], [6.595, 10.354, 22.943], [5.121, 3.355, 24.332], [0.743, 6.584, 12.658], [7.593, 3.459, 19.173], [6.596, 6.856, 22.948], [5.128, 10.353, 24.333], [1.344, 10.355, 22.946], [3.871, 10.351, 22.752], [0.303, 7.029, 19.512], [9.121, 6.856, 22.748], [2.319, 0.363, 18.896], [2.464, 8.606, 23.235], [2.457, 1.605, 23.235], [5.59, 10.027, 17.435], [2.529, 5.137, 21.045], [1.347, 6.856, 22.941], [2.157, 3.289, 19.206], [10.371, 3.353, 24.335], [8.256, 6.281, 18.886], [7.713, 8.605, 23.236], [1.028, 8.603, 24.758], [2.695, 8.531, 21.161], [3.067, 10.257, 16.711], [5.701, 6.987, 19.614], [2.263, 4.649, 13.181], [7.862, 10.399, 14.329], [7.059, 0.878, 13.578], [5.867, 0.315, 12.716], [2.016, 6.179, 13.438], [0.032, 3.609, 12.443], [3.872, 2.087, 16.788], [1.057, 3.498, 13.472], [5.059, 2.857, 17.23], [1.154, 8.666, 16.734], [9.449, 9.896, 16.738], [0.957, 5.277, 17.228], [5.668, 3.741, 16.097], [8.919, 5.868, 16.504], [4.877, 3.705, 18.504], [5.142, 0.856, 19.594], [7.916, 6.539, 17.383], [6.123, 0.553, 18.468], [6.451, 5.971, 17.366], [8.279, 3.498, 15.496], [7.49, 0.102, 18.903], [6.272, 1.852, 17.562], [7.654, 8.05, 17.178]]}, "structure_after_r2SCAN": {"cell_angstrom": [10.5, 10.5, 30.0], "elements": "Si O Si O O O O O O Si O O Si O O O Si O O O Si O O O Si O O O O O Si O Si Si Si Si Si Si O O O O O Si Si O O O Si O O Si O Si Si O O Si O Si O O O O Si O O O O O Si O O Hf O O O O O O O O Hf Hf O Hf O O Hf O O O O O O O O O Hf Hf Hf Hf Hf Hf Hf O Hf O O O O O Hf Hf Hf Hf O O O Hf O O O Hf O O O Hf O O O O O Hf Hf O O O O Hf O Hf O O Sr O O O P O P O O P P O Sr O O O O O P P O O O O O", "tags": "0010100110000100011111110000010100001110001101101101011001100100011011102112212211121121212121122212121112211112112122112222112222121221121212211111111111111111111111111", "positions_angstrom": [[4.132, 8.754, 5.94], [2.688, 8.373, 5.238], [9.857, 9.587, 11.582], [7.721, 10.191, 6.301], [8.831, 8.486, 12.243], [3.812, 10.216, 6.548], [1.936, 1.716, 6.058], [4.24, 2.747, 10.263], [4.812, 8.679, 12.005], [5.612, 3.394, 6.652], [0.353, 2.418, 8.148], [10.269, 0.332, 6.654], [8.254, 7.881, 8.475], [9.064, 2.715, 10.311], [8.756, 3.938, 7.91], [3.432, 5.638, 8.358], [9.342, 2.672, 8.741], [1.957, 1.457, 10.806], [3.238, 6.848, 12.716], [6.662, 1.668, 10.142], [4.116, 7.358, 11.433], [6.495, 4.139, 10.736], [7.72, 1.906, 12.517], [1.392, 6.22, 9.912], [0.407, 1.832, 6.61], [3.043, 1.366, 8.327], [9.001, 9.326, 8.458], [4.945, 4.82, 6.228], [0.233, 7.231, 5.559], [0.32, 8.557, 10.704], [9.237, 6.753, 5.998], [3.368, 7.771, 10.052], [8.638, 3.799, 6.283], [2.546, 6.866, 8.983], [3.883, 5.871, 6.803], [1.753, 7.31, 6.085], [0.432, 6.93, 10.972], [6.176, 3.789, 14.666], [4.177, 0.167, 10.433], [9.83, 2.774, 5.782], [2.514, 5.866, 5.908], [5.71, 3.415, 8.256], [1.563, 2.176, 13.42], [1.711, 0.952, 12.334], [7.04, 8.724, 6.082], [5.783, 4.561, 13.283], [0.413, 10.473, 12.458], [8.46, 1.379, 8.263], [5.784, 3.01, 9.823], [8.859, 0.162, 10.883], [4.424, 7.41, 6.828], [8.288, 7.195, 11.391], [5.634, 8.903, 5.278], [6.165, 5.222, 11.89], [8.083, 1.588, 10.945], [9.16, 6.843, 7.621], [8.917, 5.226, 5.57], [3.32, 1.454, 9.912], [7.673, 7.626, 9.952], [3.354, 1.25, 6.759], [6.888, 8.104, 7.603], [9.5, 6.252, 10.892], [7.098, 3.296, 5.986], [4.581, 2.198, 6.248], [8.854, 0.055, 7.414], [3.067, 10.629, 12.794], [5.903, 2.196, 14.24], [1.863, 7.658, 7.705], [7.308, 6.298, 12.251], [5.026, 6.095, 11.142], [4.433, 10.241, 11.971], [8.114, 7.74, 5.335], [8.019, 2.212, 24.268], [7.933, 0.664, 20.164], [6.753, 5.782, 20.663], [5.21, 2.21, 24.318], [8.02, 5.715, 24.266], [9.231, 10.984, 18.685], [0.28, 3.961, 22.507], [2.775, 9.211, 24.269], [3.437, 9.376, 19.019], [9.282, 5.587, 20.482], [1.289, 7.51, 16.554], [9.314, 10.959, 23.895], [9.2, 4.238, 18.302], [2.6, 4.049, 20.15], [2.77, 2.217, 24.264], [3.104, 8.43, 16.319], [6.647, 2.212, 22.796], [1.799, 2.214, 20.68], [2.811, 7.46, 22.31], [1.861, 7.036, 18.447], [8.026, 9.213, 24.269], [3.979, 5.477, 20.304], [1.889, 6.537, 14.79], [2.767, 5.715, 24.27], [5.209, 5.71, 24.32], [2.805, 3.968, 22.31], [5.49, 5.566, 18.991], [4.064, 7.462, 23.895], [4.606, 8.595, 17.524], [1.399, 5.713, 22.794], [8.001, 3.957, 20.15], [8.204, 7.375, 20.201], [2.915, 7.508, 20.113], [5.53, 3.962, 22.506], [9.317, 7.462, 23.891], [-0.526, 2.381, 16.652], [0.155, 3.998, 14.554], [6.819, 2.236, 20.726], [9.317, 2.384, 20.276], [8.056, 3.96, 22.312], [0.104, 5.784, 18.975], [-0.049, 2.195, 18.619], [6.647, 5.712, 22.795], [2.511, 10.846, 20.045], [8.059, 10.96, 22.311], [-0.04, 5.712, 24.317], [7.325, 9.219, 20.561], [9.358, 4.27, 16.289], [-0.04, 2.211, 24.322], [5.216, 9.213, 24.321], [5.533, 10.961, 22.503], [4.059, 3.962, 23.893], [0.845, 6.702, 12.542], [6.62, 4.02, 18.732], [5.535, 7.463, 22.509], [4.067, 10.96, 23.894], [0.283, 10.962, 22.507], [2.81, 10.958, 22.312], [-0.767, 7.634, 19.012], [8.06, 7.463, 22.309], [1.452, 0.854, 18.448], [1.402, 9.213, 22.795], [1.396, 2.212, 22.796], [4.605, 10.633, 17.075], [1.512, 5.743, 20.625], [0.286, 7.464, 22.501], [1.213, 3.935, 18.754], [9.31, 3.96, 23.895], [7.28, 6.793, 18.419], [6.652, 9.212, 22.796], [-0.033, 9.21, 24.318], [1.672, 9.131, 20.717], [2.119, 10.872, 16.228], [4.781, 7.518, 19.218], [2.182, 4.627, 13.184], [7.538, 10.742, 14.407], [6.782, 1.146, 13.535], [5.747, 0.428, 12.606], [2.032, 6.166, 13.38], [0.155, 3.714, 11.992], [3.012, 2.664, 16.25], [0.839, 3.615, 13.279], [4.179, 3.4, 16.78], [0.354, 9.115, 16.14], [8.713, 10.161, 16.564], [0.092, 5.838, 16.786], [4.929, 4.183, 15.646], [7.949, 6.416, 16.019], [3.926, 4.31, 17.977], [4.212, 1.478, 19.236], [6.954, 7.06, 16.915], [5.176, 1.131, 18.11], [5.474, 6.534, 16.903], [7.64, 3.875, 15.225], [6.538, 0.632, 18.515], [5.361, 2.404, 17.19], [6.713, 8.592, 16.764]]}, "run_times": ["melt and quench of 2 cells with the learned potential PET-MAD, 64 runs (169 atoms): 3,320 to 8,867 s each on 4 vCPUs (AMD EPYC).", "r²SCAN relaxation, 127 runs (169 atoms): 142 to 1,340 s each on 16 vCPUs (AMD EPYC, Intel Xeon).", "HSE06 single point, 4 runs (169 atoms): 420 to 1,516 s each on 16 vCPUs (AMD EPYC, Intel Xeon)."]}